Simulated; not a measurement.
{"title": "Co-reactant's ligand exchange, on α-cristobalite SiO₂(101) with 4.9 single silanols per nm²: first SiMe(NMe₂)₃ binds at O–H and loses NMe₂ as HNMe₂; and in this step H₂O replaces the grafted group's NMe₂ with OH, releasing HNMe₂", "sort": "co-reactant's ligand exchange", "process": "Steps of this sort occur in a co-reactant's half-cycle of atomic layer deposition. These molecules and this surface are one of many combinations that were calculated for comparison, and need not be a working process.", "equation": "O–SiMe(NMe₂)₂* + H₂O → O–SiMe(NMe₂)(OH)* + HNMe₂", "notation": "A star marks what is bound to the surface. The atoms before a grafted atom count the surface's hydrogens that its ligands have taken, and it may be bonded to more. Me is methyl and NMe₂ is dimethylamido.", "surface": "α-cristobalite SiO₂(101) with 4.9 single silanols per nm², carrying the product of O–H* + SiMe(NMe₂)₃ → O–SiMe(NMe₂)₂* + HNMe₂. Its Si atom is bonded to one O of the face's own", "molecules": ["SiMe(NMe₂)₃, tris(dimethylamino)(methyl)silane", "H₂O, water", "HNMe₂, dimethylamine"], "series": [{"series": "on several surfaces: first SiMe(NMe₂)₃ binds at X–H and loses NMe₂ as HNMe₂; and in this step H₂O replaces the grafted group's NMe₂ with OH, releasing HNMe₂", "what_changes": "the surface", "here": "α-cristobalite SiO₂(101) with 4.9 single silanols per nm²"}, {"series": "on α-cristobalite SiO₂(101) with 4.9 single silanols per nm²: first MMe(NMe₂)₃ binds at O–H and loses NMe₂ as HNMe₂; and in this step H₂O replaces the grafted group's NMe₂ with OH, releasing HNMe₂", "what_changes": "the central atom M", "here": "Si"}, {"series": "on α-cristobalite SiO₂(101) with 4.9 single silanols per nm²: first SiMeL₃ binds at O–H and loses L as HL; and in this step H₂O replaces the grafted group's L with OH, releasing HL", "what_changes": "the ligand L", "here": "NMe₂"}, {"series": "on α-cristobalite SiO₂(101) with 4.9 single silanols per nm²: first a precursor of Si binds at O–H and loses NMe₂ as HNMe₂; and in this step H₂O replaces the grafted group's NMe₂ with OH, releasing HNMe₂", "what_changes": "the rest of the precursor", "here": "SiMe(NMe₂)₃"}, {"series": "on α-cristobalite SiO₂(101) with 4.9 single silanols per nm²: first SiMe(NMe₂)₃ binds at O–H and loses NMe₂ as HNMe₂; and in this step H₂O replaces the grafted group's L with OH, releasing HL", "what_changes": "which ligand L reacts", "here": "NMe₂"}, {"series": "on α-cristobalite SiO₂(101) with 4.9 single silanols per nm²: first SiMe(NMe₂)₃ binds at O–H and loses NMe₂ as HNMe₂; and in this step HY replaces the grafted group's NMe₂ with Y, releasing HNMe₂", "what_changes": "the molecule HY", "here": "H₂O"}, {"series": "on α-cristobalite SiO₂(101) with 4.9 single silanols per nm²: first SiMe(NMe₂)₃ binds at O–H and loses NMe₂ as HNMe₂; and in this step H₂O replaces the grafted group's NMe₂ with OH, releasing HNMe₂, with or without a helper, whose own adsorption counts in energies from the gas", "what_changes": "the helping molecule", "here": "none"}], "method": {"slab": "The slab was cut from the bulk crystal, with two sheets of tetrahedra. Its lowest layers are held at the bulk's places, and their cut bonds are capped with H. Its top was annealed with the learned potential PET-MAD-S 1.6, and r²SCAN+rVV10 then chose among several forms. The cell has r²SCAN+rVV10's own lattice constants. For this record DFT relaxed all but the 40 held atoms of the slab's 134 (Si₃₃C₅H₃₀N₂O₆₄), in a periodic cell of 12.86 by 12.86 Å at 99° (1.63 nm²) that is 25 Å high. Any DFT that went into making the slab beforehand, as for its lattice constants, was done in our DFT code, another plane-wave PAW code.", "dft": "Plane-wave PAW DFT in VASP 6.6.1, with a cutoff of 500 eV, the Γ point alone, Gaussian smearing of 0.01 eV and a dipole correction. Each gas is one molecule in a box, at the same cutoff. The PAW datasets are VASP's C_GW_new, H_GW, N_GW_new, O_GW_new and Si, whose projectors are applied in real space on slabs. Structures were converged on r²SCAN+rVV10's own forces, to 0.03 eV/Å unless a doubt says otherwise, by our optimiser, in which a learned potential only chooses the next point. Each energy is then a single point from a fresh start, with its total moment held at a whole number. Where a closed shell on a slab had orbitals that polarise easily, or a narrow gap, a start with opposed moments was tried too, and a triplet if that won, if the gap was narrow or, in r²SCAN+rVV10, if one atom had filled and empty levels close together. A molecule with a small gap was tried at other total moments. Other methods began from r²SCAN+rVV10's moments, and on a slab kept an open shell's total. The lowest state is given, and that search can miss a lower one. The values in HSE06-D3(BJ), rev-vdW-DF2 and RPBE are such single points on r²SCAN+rVV10's structures, and not those methods' own minima or saddles. RPBE has no dispersion term, so can put a state that dispersion binds, as it does a large adsorbed molecule, far too high. Short launches in RPBE start each run, seed its spins, and print the charges of r²SCAN+rVV10's orbitals, which they then hold still. Their energies and forces, of which VASP can warn, aren't used.", "search": "Paths were searched with the potential PET-MAD (PET-MAD-S 1.6, learned from r²SCAN without spin), with D3(BJ) added. From 5 choices of reacting atoms it relaxed 201 poses with the bonds half made, tried to climb from 38 of them to saddles, and drove the bonds from 20 other starts, and found 38 paths, repeats included. The choices were of these sorts: at the grafted Si, with the molecule's hydrogen going straight to the NMe₂; at the grafted Si, with the molecule's proton passed on by an OH bonded to one Si. A second learned potential made 149 further searches for saddles and relaxed 200 poses of the adsorbed gas. 7 of the lowest paths were then tried in DFT. The record gives one that runs downhill from the gas if there is one, and otherwise the lowest, preferring those without side reactions. Each saddle has a negative curvature in DFT, and was followed down on both sides. A lower path, or another reaction altogether, may exist. Any barrier between the gas and the path's start wasn't searched for in DFT.", "clusters": "A value “on a cluster” is the slab's in HSE06-D3(BJ), plus the named method's less HSE06-D3(BJ)'s on C3H18N2O3Si2, which is cut from each structure around the reacting atoms, with H on its 6 cut bonds. A gas is its own cluster. Those runs are PySCF's, all-electron and scalar-relativistic (X2C), with density fitting and no counterpoise correction. The functionals are in x2c-TZVPPall with added diffuse functions, and the VV10 and rVV10 terms are evaluated on densities that were converged without them. CCSD(T) is on restricted Hartree–Fock orbitals in x2c-TZVPPall, with a frozen core, and without the empty natural orbitals that MP2 and HSE06 hardly fill. MP2 adds those orbitals and the step to x2c-QZVPPall with diffuse functions, without extrapolating. Whatever the cluster leaves out, such as most of a molecule's binding by dispersion, stays the hybrid's. As a test of the cut, the change from r²SCAN+rVV10 to HSE06-D3(BJ) in the barrier differs by 0.03 eV between cluster and slab, or 3% of that value. In six other cases, ωB97M-V's values on a cluster lay a mean 0.07 eV (6%) from its values on the whole slab in our DFT code, mostly binding more, and 0.19 eV (25%) for one adsorption.", "zero_point_terms": "They are harmonic, from the vibrations of 13 atoms at and around the reacting bonds, with all the others held. Each is for r²SCAN+rVV10's own states, and needn't suit a method whose value is between others. None is given for a value whose free molecule isn't wholly among those atoms. DFT's are from central differences of 0.03 Å, which soften the turning of an X–H, so that a free H₂'s or HF's reads up to about 200i cm⁻¹. "}, "known_errors": ["This sort of step missed our check against measurements. Against 4 measured apparent activation energies, of silanes with silica's OH and of water with Al–CH₃, with zero-point terms added, r²SCAN+rVV10 was off by 0.27 eV on average (31% of their mean size), and too low in 2. On the same structures the error was 0.26 eV (30%) in HSE06-D3(BJ), 0.28 eV (33%) in rev-vdW-DF2, 0.48 eV (56%) in RPBE. Of 5 differences over 0.3 eV between those cases, r²SCAN+rVV10 had the right sign in 3, and was off by 0.45 eV (55%) on average. One reference was measured in supercritical CO₂, and one is our slope through two measured rates. No barrier of a metal precursor, or on a nitride, was checked. As a rough test of energies, one molecule's ligand exchanges in r²SCAN+rVV10 released this share of a whole cycle's measured heat, which includes the film's condensation: 72% for Al₂O₃. These checks, and any counts of repeated searches, are from calculations in our DFT code, another code. On our DFT code's structures for 81 cases, VASP's barriers and energies differed from that code's by a mean 0.016 eV in r²SCAN+rVV10 (1.4% of their mean size), by 0.009 eV or less in HSE06-D3(BJ) and RPBE (under 1%), and by 0.031 eV in rev-vdW-DF2 (3%). In the 38 quickest of 64 cases that were repeated whole, r²SCAN+rVV10's values differed by a median 0.013 eV (1%). But three of those searches ended with another path or site, and had values up to fourfold, or 1.5 eV, apart.", "In 97 random steps of this kind, searched with one potential, a second search with twice the tries found a path more than 0.1 eV lower, or one with no barrier, in 16, where barriers averaged 0.9 eV. Three slower ones hadn't ended, and neither search can find a mechanism that wasn't among its routes.", "In our DFT code, a finer k-mesh moved barriers and reaction energies by under 0.01 eV on average (under 1%), and by 0.17 eV at most.", "Energies are electronic ones, extrapolated to no smearing, with no zero-point, thermal or entropy terms and no spin–orbit coupling. They hold for this slab and coverage, and the slab's size wasn't varied for this case."], "doubts": ["Some of these results are doubtful; see the notes after them."], "reacting_bonds": {"site_and_mechanism": "at the grafted Si, with the molecule's proton passed on by an OH bonded to one Si", "bonds_to_form": ["Si112–O135", "H136–O98", "H102–N127"], "bonds_to_break": ["O135–H136", "O98–H102"], "bonds_free_to_break_or_stay": ["Si112–N127"]}, "outcome": "Two saddles were found on the path.", "values": [{"quantity": "barrier", "definition": "The energy of saddle 2 less that of the adsorbed complex. It's the path's largest rise from a minimum to a later saddle. The path itself starts 0.36 eV above the latter, and no barrier between those two was calculated.", "eV": {"r²SCAN+rVV10": 0.85, "CCSD(T) on a cluster": 0.99, "HSE06-D3(BJ)": 1.01, "rev-vdW-DF2": 0.83, "RPBE": 1.08, "ωB97M-V on a cluster": 0.94}, "agreement": "The slab's 3 methods with dispersion span 0.18 eV, or 21% of r²SCAN+rVV10's value.", "zero_point_term_to_add_eV": {"r²SCAN+rVV10": 0.03}}, {"quantity": "saddle's energy from the gas", "definition": "The energy of saddle 2 less that of the reactants apart. It's negative where the saddle lies below the gas's level.", "eV": {"r²SCAN+rVV10": 0.08, "CCSD(T) on a cluster": 0.27, "HSE06-D3(BJ)": 0.26, "rev-vdW-DF2": 0.13, "RPBE": 0.75, "ωB97M-V on a cluster": 0.22}, "agreement": "The slab's 3 methods with dispersion agree on the sign, and span 0.18 eV. RPBE, without dispersion, has the same sign as r²SCAN+rVV10.", "zero_point_term_to_add_eV": {"r²SCAN+rVV10": 0.13}}, {"quantity": "reverse barrier", "definition": "The energy of saddle 1 less that of intermediate 1. It's the largest such rise on the way back from the path's end.", "eV": {"r²SCAN+rVV10": 0.08, "CCSD(T) on a cluster": 0.09, "HSE06-D3(BJ)": 0.08, "rev-vdW-DF2": 0.1, "RPBE": 0.12, "ωB97M-V on a cluster": 0.09}, "agreement": "The slab's 3 methods with dispersion span 0.02 eV.", "zero_point_term_to_add_eV": {"r²SCAN+rVV10": -0.1}}, {"quantity": "adsorption energy", "definition": "The energy of the adsorbed complex less that of the reactants apart. It's negative where the gas binds, before it reacts. Only places near the reacting sites were searched.", "eV": {"r²SCAN+rVV10": -0.77, "CCSD(T) on a cluster": -0.72, "HSE06-D3(BJ)": -0.74, "rev-vdW-DF2": -0.7, "RPBE": -0.33, "ωB97M-V on a cluster": -0.72}, "agreement": "The slab's 3 methods with dispersion agree on the sign, and span 0.07 eV, or 9% of r²SCAN+rVV10's value. RPBE, without dispersion, has the same sign as r²SCAN+rVV10.", "zero_point_term_to_add_eV": {"r²SCAN+rVV10": 0.1}}, {"quantity": "reaction energy", "definition": "The energy of the products apart less that of the reactants apart. It's negative where the step releases energy. The surface after was relaxed from this path's end, and may not be in its lowest form.", "eV": {"r²SCAN+rVV10": -0.2, "CCSD(T) on a cluster": -0.17, "HSE06-D3(BJ)": -0.16, "rev-vdW-DF2": -0.11, "RPBE": -0.5, "ωB97M-V on a cluster": -0.19}, "agreement": "The slab's 3 methods with dispersion agree on the sign, and span 0.09 eV, or 45% of r²SCAN+rVV10's value. RPBE, without dispersion, has the same sign as r²SCAN+rVV10."}, {"quantity": "reaction energy to the lowest product found", "definition": "The same equation's energy, to the lowest product of a separate search over sites and conformers, which a learned potential proposed and DFT relaxed. No path to that product was calculated. This case's series take this value. Its route or site, before it relaxed: at the grafted Si, with the molecule's proton passed on by an OH bonded to one Si. In it O98 is bonded to H136 and Si74; Si112 is bonded to O105, O135, N118 and C113; O135 is bonded to H137 and Si112; H136 is bonded to O98.", "eV": {"r²SCAN+rVV10": -0.63, "HSE06-D3(BJ)": -0.57, "rev-vdW-DF2": -0.53, "RPBE": -0.79}, "agreement": "The slab's 3 methods with dispersion agree on the sign, and span 0.10 eV, or 16% of r²SCAN+rVV10's value. RPBE, without dispersion, has the same sign as r²SCAN+rVV10."}, {"quantity": "reaction energy before anything leaves", "definition": "The energy of the path's end less that of the reactants apart.", "eV": {"r²SCAN+rVV10": 0.06, "CCSD(T) on a cluster": 0.2, "HSE06-D3(BJ)": 0.22, "rev-vdW-DF2": 0.14, "RPBE": 0.71, "ωB97M-V on a cluster": 0.17}, "agreement": "The slab's 3 methods with dispersion agree on the sign, and span 0.16 eV. RPBE, without dispersion, has the same sign as r²SCAN+rVV10.", "zero_point_term_to_add_eV": {"r²SCAN+rVV10": 0.18}}, {"quantity": "desorption energy of what leaves", "definition": "The energy of the products apart less that of the path's end. It includes the surface's relaxation afterwards, and no barrier to it was searched for.", "eV": {"r²SCAN+rVV10": -0.26, "CCSD(T) on a cluster": -0.37, "HSE06-D3(BJ)": -0.38, "rev-vdW-DF2": -0.24, "RPBE": -1.21, "ωB97M-V on a cluster": -0.36}, "agreement": "The slab's 3 methods with dispersion agree on the sign, and span 0.14 eV, or 54% of r²SCAN+rVV10's value. RPBE, without dispersion, has the same sign as r²SCAN+rVV10."}], "notes": ["No rate is given, since the barrier or the vibrations that were calculated don't support one.", "HSE06-D3(BJ)'s exact exchange is on VASP's coarser grid (PRECFOCK = Fast). "], "states": {"about": "All of these are r²SCAN+rVV10's, unless a key names another method. An atom's number is its place in the cell, and a bonded neighbour is any atom within about 1.3 times the sum of the covalent radii, which at a saddle can be a mere contact. Energies count from the surface before the step, with any arriving gas far away. An imaginary wavenumber is from DFT's curvature along a direction that the optimiser's model gave, so its size is roughly a lower limit. Stiff vibrations are the harmonic ones above 1300 cm⁻¹, of the atoms around the reacting bonds alone. A slab's gap and edges are those of the whole thin slab at its k-points, surface states and underside included, so they aren't the material's own. Where a molecule has no bound empty level, its LUMO is a state of its box. The dipole is the whole cell's, and is positive where its positive end is on top. Bader's charges are from VASP's smooth valence density, in basins that critic2 found, and in tests lay up to 0.23 e from those of our DFT code (about 6% of Si's, and 10% of H's). ", "in_order": [{"state": "the surface before the step", "is": "a minimum", "lengths_Å": {"H102–N127": 1.59, "O98–H102": 1.03, "Si112–N127": 1.77}, "stiff_vibrations_per_cm": [2473], "bonded_neighbours_Å": {"O98": "H102 1.03, Si74 1.61", "H102": "O98 1.03", "Si112": "O105 1.63, N118 1.70, N127 1.77, C113 1.85", "N127": "C126 1.47, C128 1.47, Si112 1.77"}, "bader_charges_e": {"O98": -1.52, "H102": 0.65, "Si112": 3.05, "N127": -1.5}, "gap_eV": {"r²SCAN+rVV10": 4.15, "HSE06-D3(BJ)": 4.97}, "band_edges_from_the_vacuum_eV": {"r²SCAN+rVV10": {"highest_filled": -5.12, "lowest_empty": -0.97}, "HSE06-D3(BJ)": {"highest_filled": -5.79, "lowest_empty": -0.83}}, "dipole_e_Å": 0.48}, {"state": "the arriving gas", "is": "a molecule of H₂O", "lengths_Å": {"O135–H136": 0.96}, "stiff_vibrations_per_cm": [1629, 3778, 3882], "bonded_neighbours_Å": {"O135": "H136 0.96, H137 0.96", "H136": "O135 0.96"}, "bader_charges_e": {"O135": -1.25, "H136": 0.62}, "homo_lumo_gap_eV": {"r²SCAN+rVV10": 7.19, "HSE06-D3(BJ)": 7.95}}, {"state": "the adsorbed complex", "is": "a minimum off the path, the lowest that was found with the gas whole, which may lie at another site", "energy_eV": -0.77, "lengths_Å": {"O135–H136": 0.99, "H136–O98": 1.69, "O135–H104": 1.77}, "stiff_vibrations_per_cm": [1657, 2429, 3204, 3842], "bonded_neighbours_Å": {"O98": "H102 1.04, Si74 1.62", "H104": "O100 0.98", "O135": "H137 0.96, H136 0.99", "H136": "O135 0.99"}, "bader_charges_e": {"O98": -1.5, "H104": 0.67, "O135": -1.33, "H136": 0.7, "sum over the atoms from the gas": 0.01}, "gap_eV": {"r²SCAN+rVV10": 4.25, "HSE06-D3(BJ)": 4.93}, "dipole_e_Å": 0.73}, {"state": "the path's start", "is": "a minimum", "energy_eV": -0.41, "lengths_Å": {"Si112–O135": 3.25, "H136–O98": 1.74, "H102–N127": 1.72, "O135–H136": 0.98, "O98–H102": 1.01, "Si112–N127": 1.75}}, {"state": "saddle 1", "is": "a saddle", "energy_eV": -0.09, "lengths_Å": {"Si112–O135": 2.98, "H136–O98": 1.61, "H102–N127": 1.37, "O135–H136": 1.0, "O98–H102": 1.15, "Si112–N127": 1.81}, "angles_deg": {"H136–O135–Si112": 91, "N127–Si112–O135": 71, "O135–H136–O98": 165, "H102–O98–H136": 79, "O98–H102–N127": 169, "Si112–N127–H102": 113}, "imaginary_wavenumber_per_cm": 340, "stiff_vibrations_per_cm": [1373, 1581, 1664, 3106, 3682], "bonded_neighbours_Å": {"O98": "H102 1.15, Si74 1.60", "H102": "O98 1.15", "Si112": "O105 1.64, N118 1.70, N127 1.81, C113 1.86", "N127": "C126 1.48, C128 1.48, Si112 1.81", "O135": "H137 0.97, H136 1.00", "H136": "O135 1.00"}, "bader_charges_e": {"O98": -1.5, "H102": 0.6, "Si112": 3.04, "N127": -1.45, "O135": -1.32, "H136": 0.68}, "gap_eV": {"r²SCAN+rVV10": 4.26, "HSE06-D3(BJ)": 5.07}, "dipole_e_Å": 0.5}, {"state": "intermediate 1", "is": "a minimum", "energy_eV": -0.17, "lengths_Å": {"Si112–O135": 2.96, "H136–O98": 1.46, "H102–N127": 1.09, "O135–H136": 1.04, "O98–H102": 1.54, "Si112–N127": 1.87}, "stiff_vibrations_per_cm": [1434, 1573, 1670, 2256, 2519, 3681], "bonded_neighbours_Å": {"O98": "Si74 1.58", "H102": "N127 1.09", "Si112": "O105 1.62, N118 1.70, N127 1.87, C113 1.85", "N127": "H102 1.09, C126 1.48, C128 1.49, Si112 1.87", "O135": "H137 0.97, H136 1.04", "H136": "O135 1.04"}, "bader_charges_e": {"O98": -1.53, "H102": 0.57, "Si112": 3.02, "N127": -1.43, "O135": -1.33, "H136": 0.68}, "gap_eV": {"r²SCAN+rVV10": 4.82, "HSE06-D3(BJ)": 5.48}, "dipole_e_Å": 0.89}, {"state": "saddle 2", "is": "a saddle", "energy_eV": 0.08, "lengths_Å": {"Si112–O135": 2.21, "H136–O98": 1.08, "H102–N127": 1.04, "O135–H136": 1.39, "O98–H102": 1.78, "Si112–N127": 1.91}, "angles_deg": {"H136–O135–Si112": 112, "N127–Si112–O135": 77, "O135–H136–O98": 167, "H102–O98–H136": 70, "O98–H102–N127": 164, "Si112–N127–H102": 107}, "stiff_vibrations_per_cm": [1373, 1398, 1544, 1884, 3133, 3693], "bonded_neighbours_Å": {"O98": "H136 1.08, Si74 1.60", "H102": "N127 1.04", "Si112": "O105 1.64, O135 2.21, N118 1.74, N127 1.91, C113 1.87", "N127": "H102 1.04, C128 1.48, C126 1.48, Si112 1.91", "O135": "H137 0.97, Si112 2.21", "H136": "O98 1.08"}, "bader_charges_e": {"O98": -1.53, "H102": 0.52, "Si112": 3.02, "N127": -1.38, "O135": -1.35, "H136": 0.67}, "gap_eV": {"r²SCAN+rVV10": 4.05, "HSE06-D3(BJ)": 4.8}, "dipole_e_Å": 0.62}, {"state": "the path's end", "is": "a minimum", "energy_eV": 0.06, "lengths_Å": {"Si112–O135": 1.98, "H136–O98": 1.03, "H102–N127": 1.03, "O135–H136": 1.51, "O98–H102": 1.85, "Si112–N127": 1.95}, "stiff_vibrations_per_cm": [1372, 1523, 2585, 3247, 3667], "bonded_neighbours_Å": {"O98": "H136 1.03, Si74 1.61", "H102": "N127 1.03", "Si112": "O105 1.66, O135 1.98, N118 1.77, N127 1.95, C113 1.88", "N127": "H102 1.03, C128 1.48, C126 1.48, Si112 1.95", "O135": "H137 0.97, Si112 1.98", "H136": "O98 1.03"}, "bader_charges_e": {"O98": -1.52, "H102": 0.5, "Si112": 3.04, "N127": -1.35, "O135": -1.4, "H136": 0.68}, "gap_eV": {"r²SCAN+rVV10": 3.67, "HSE06-D3(BJ)": 4.49}, "dipole_e_Å": 0.48}, {"state": "the surface after the step", "is": "a minimum", "lengths_Å": {"Si112–O135": 1.69, "H136–O98": 0.97, "O135–H136": 1.81}, "stiff_vibrations_per_cm": [3482, 3537], "bonded_neighbours_Å": {"O98": "H136 0.97, Si74 1.61", "Si112": "O105 1.65, O135 1.69, N118 1.68, C113 1.84", "O135": "H137 0.98, Si112 1.69", "H136": "O98 0.97"}, "bader_charges_e": {"O98": -1.52, "Si112": 3.07, "O135": -1.48, "H136": 0.7}, "gap_eV": {"r²SCAN+rVV10": 4.4, "HSE06-D3(BJ)": 5.26}, "band_edges_from_the_vacuum_eV": {"r²SCAN+rVV10": {"highest_filled": -5.57, "lowest_empty": -1.18}, "HSE06-D3(BJ)": {"highest_filled": -6.28, "lowest_empty": -1.02}}, "dipole_e_Å": 0.25}, {"state": "the leaving gas", "is": "a molecule of C₂H₇N", "lengths_Å": {"H102–N127": 1.01}, "stiff_vibrations_per_cm": [1474, 3487], "bonded_neighbours_Å": {"H102": "N127 1.01", "N127": "H102 1.01, C128 1.45, C126 1.45"}, "bader_charges_e": {"H102": 0.39, "N127": -1.14}, "homo_lumo_gap_eV": {"r²SCAN+rVV10": 5.13, "HSE06-D3(BJ)": 5.61}}]}, "structures": {"about": "Positions in Å of the reacting groups and the atoms that hold them, with the vacuum along +z. The slab is periodic in its plane, so two bonded atoms may be printed a cell apart. The minima and saddles are r²SCAN+rVV10's.", "the path's start": "Si74 1.23 10.61 12.42; O98 1.41 11.18 13.93; H102 2.07 10.76 14.56; O105 4.77 11.68 14.22; Si112 4.60 11.00 15.70; C113 4.86 12.31 16.99; N118 5.88 9.82 15.76; C126 2.16 10.76 16.98; N127 3.02 10.27 15.89; C128 2.73 8.85 15.64; H129 1.11 10.55 16.72; H130 2.27 11.83 17.11; H131 2.38 10.25 17.93; H132 2.79 8.26 16.57; H133 1.71 8.74 15.26; H134 3.42 8.42 14.91; O135 2.45 13.37 15.15; H136 2.02 12.64 14.65; H137 3.22 13.58 14.61", "saddle 1": "Si74 1.23 10.59 12.49; O98 1.39 11.10 14.00; H102 2.17 10.84 14.80; O105 4.88 11.68 14.28; Si112 4.51 11.52 15.86; C113 4.48 13.14 16.78; N118 5.72 10.55 16.57; C126 1.99 11.05 16.99; N127 2.93 10.65 15.92; C128 3.08 9.18 15.93; H129 1.05 10.51 16.85; H130 1.79 12.12 16.92; H131 2.38 10.82 17.99; H132 3.44 8.81 16.90; H133 2.10 8.73 15.72; H134 3.78 8.87 15.15; O135 2.36 13.33 14.88; H136 1.88 12.57 14.46; H137 3.03 13.55 14.21", "saddle 2": "Si74 1.20 10.59 12.43; O98 1.21 11.13 13.94; H102 2.34 10.73 15.26; O105 4.83 11.76 14.25; Si112 4.33 12.01 15.80; C113 4.32 13.66 16.67; N118 5.62 11.19 16.63; C126 2.01 11.21 17.20; N127 2.92 10.76 16.12; C128 3.37 9.36 16.35; H129 1.19 10.49 17.31; H130 1.61 12.19 16.95; H131 2.56 11.26 18.14; H132 3.93 9.31 17.28; H133 2.50 8.71 16.40; H134 4.01 9.05 15.52; O135 2.58 12.95 14.83; H136 1.76 12.01 14.24; H137 3.05 13.32 14.07", "the path's end": "Si74 1.19 10.57 12.41; O98 1.13 11.13 13.92; H102 2.24 10.71 15.34; O105 4.84 11.76 14.27; Si112 4.23 12.06 15.78; C113 4.31 13.70 16.70; N118 5.51 11.22 16.65; C126 1.95 11.21 17.28; N127 2.84 10.76 16.18; C128 3.31 9.37 16.41; H129 1.14 10.50 17.42; H130 1.54 12.19 17.02; H131 2.53 11.29 18.20; H132 3.89 9.33 17.33; H133 2.45 8.71 16.49; H134 3.93 9.06 15.57; O135 2.67 12.89 14.87; H136 1.70 11.93 14.20; H137 3.09 13.28 14.09"}, "notes_on_the_results": {"doubts": ["The products apart lie below the path's end, so the surface or the molecule has rearranged, and the desorption energy is no plain binding energy.", "At the path's end what is to leave is still bonded to an overfull atom (Si112–N127). No sound way on from there was found, so a higher saddle may follow."]}, "run_times": ["search for the lowest product with the learned potential PET-MAD and D3(BJ), 2 runs (137 to 144 atoms): 461 to 678 s each on 16 vCPUs (Intel Xeon).", "first guesses at the step's saddles with the learned potential PET-MAD and D3(BJ), 2 runs (137 to 144 atoms): 639 to 681 s each on 16 vCPUs (AMD EPYC).", "relaxations with a learned potential, and not DFT, 3 runs (127 to 137 atoms): 40 to 52 s each on one shared H100.", "checks of the proposed structures with the learned potential PET-MAD and D3(BJ), 3 runs (137 to 144 atoms): 53 to 422 s each on 8 vCPUs (AMD EPYC, Intel Xeon).", "search for the step's paths with the learned potential PET-MAD and D3(BJ) (137 atoms): 7,100 s on 16 vCPUs (Intel Xeon).", "searches for saddles and their ends with a learned potential, and not DFT, 3 runs (137 atoms): 16 to 223 s each on one shared H100.", "single points of a molecule or a capped cluster in HSE06-D3(BJ), ωB97M-V, r²SCAN+rVV10, in a triple-zeta basis, in PySCF, 9 runs (3 to 28 atoms): 15 to 284 s each on 8 vCPUs (AMD EPYC).", "CCSD(T) of a molecule or a capped cluster in a triple-zeta basis, with MP2 in a quadruple-zeta one, in PySCF, 7 runs (18 to 28 atoms): 203 to 2,357 s each on 16 vCPUs (AMD EPYC).", "CCSD(T) of a molecule or a capped cluster in a triple-zeta basis, with MP2 in a quadruple-zeta one, in PySCF, 2 runs (3 to 10 atoms): 9 to 26 s each on 8 vCPUs (AMD EPYC)."]}